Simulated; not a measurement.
{"formula": "LaPdAgGe2", "space_group": "I-4m2", "property": "plasma frequency and Fermi velocity", "method": {"name": "r²SCAN", "program": "The DFT code and BoltzTraP2 26.3.1", "known_error": "In our tests on 28 metals, its plasma frequencies missed the measured ones by 13% in the median and were mostly too high, most of all in the magnets Fe and FeSn, at 1.7 and 2.6 times the measured."}, "notes": ["BoltzTraP2 interpolated the bands from 180 irreducible k-points. The sums over the Fermi surface are at 300 K, without spin–orbit coupling. The plasma frequency is Drude's, unscreened. All electrons are taken to have one mean free path λ, which isn't calculated. Correlations that make electrons heavier are left out."], "values": {"plasma_frequency_eV": 5.24, "rms_fermi_velocity_1e5_m_per_s": 7.65, "resistivity_times_mean_free_path_1e-16_ohm_m2": 14.0, "lowest_plasma_frequency_eV": 4.62, "highest_plasma_frequency_eV": 6.3, "resistivity_times_mean_free_path_along_best_axis_1e-16_ohm_m2": 9.73, "resistivity_times_mean_free_path_along_worst_axis_1e-16_ohm_m2": 17.9}, "structure": {"cell": {"a": 4.369, "c": 10.538}, "sites": [["La", "2a", 0, 0, 0], ["Pd", "2c", 0, 0.5, 0.25], ["Ag", "2d", 0, 0.5, 0.75], ["Ge", "4e", 0, 0, 0.3826]], "relaxed_in": "r²SCAN", "starting_structure": "a calculated one from the Alexandria database"}, "ground_state": {"method": "r²SCAN", "program": "dft", "energy_above_hull_meV_per_atom": 19, "magnetic_order": "none"}, "notes_on_the_results": {"notes": ["The plasma frequency is 4.62 eV in the ab plane and 6.30 along c, with a root mean square of 5.24. On their own k-mesh, these sums have 0.36 states per eV and atom at the Fermi level.", "The resistivity times λ is 17.9 × 10⁻¹⁶ Ω m² in the ab plane and 9.73 along c, with a harmonic mean of 14.0."]}, "run_times": {"this_property": ["r²SCAN single point with band energies, 3 runs (5 atoms, 512 k-points): from 18 s (bands at 89 k-points) to 30 s (bands at 320 k-points) on 4 vCPUs (AMD EPYC), summing to 72 s.", "BoltzTraP2, band interpolation and Boltzmann transport, 2 runs (5 atoms, 3 bands): 8 s (89 irreducible k-points) and 9 s (180 irreducible k-points) on 4 vCPUs (AMD EPYC).", "Together these used 5.9 vCPU-minutes."]}}